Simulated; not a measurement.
{"formula": "LaNi4Sn6", "space_group": "Fmm2", "property": "Mössbauer parameters", "of": {"nucleus": "119Sn"}, "method": {"name": "r²SCAN", "program": "dft", "known_error": "In our tests its isomer shifts missed 27 measured ones by 0.12 mm/s on average, and its splittings were typically a quarter off, and too large for tin(II)."}, "notes": ["The parameters are for atoms at rest. Velocities are for the γ ray of 23.87 keV. The splitting has the sign of eQVzz, for the excited level's tabulated quadrupole moment Q of −132 mb (Stone, IAEA, INDC(NDS)-0833, 2021). A site's number counts its element's sites in the structure's order.", "The isomer shift is against CaSnO₃ or SnO₂, from the density at the nucleus by a straight line that is fitted to the measured shifts of 27 sites. How well it ranks similar crystals hasn't been tested.", "Spin–orbit coupling is left out, which can move the gradients at and beside Sn. In our tests it moved some heavy elements' by next to nothing, and Bi's in Bi₂Se₃ by over half.", "Where the asymmetry is near 1, the signs and Vzz's axis say little."], "structure": {"cell": {"a": 9.402, "b": 9.983, "c": 9.316}, "sites": [["La", "4a", 0, 0, 0], ["Ni", "8c", 0, 0.1685, 0.4249], ["Ni", "8d", 0.1555, 0, 0.5869], ["Sn", "8b", 0.25, 0.25, 0.0053], ["Sn", "8c", 0, 0.1896, 0.7068], ["Sn", "8d", 0.1821, 0, 0.3048]], "relaxed_in": "r²SCAN", "starting_structure": "a calculated one from the Alexandria database"}, "values": {"sites": {"Sn1": {"isomer_shift_mm_per_s": 1.87, "quadrupole_splitting_mm_per_s": -1.29, "Vzz_1e21_V_per_m2": 14.3, "asymmetry": 0.74, "Vzz_axis": "along c"}, "Sn2": {"isomer_shift_mm_per_s": 2.02, "quadrupole_splitting_mm_per_s": 1.66, "Vzz_1e21_V_per_m2": -17.8, "asymmetry": 0.89, "Vzz_axis": "towards a neighbouring Ni"}, "Sn3": {"isomer_shift_mm_per_s": 2.08, "quadrupole_splitting_mm_per_s": 1.53, "Vzz_1e21_V_per_m2": -16.8, "asymmetry": 0.77, "Vzz_axis": "at 13° to its shortest bond (to Ni)"}}, "mean_isomer_shift_mm_per_s": 1.99}, "ground_state": {"method": "r²SCAN", "program": "dft", "energy_above_hull_meV_per_atom": 104, "magnetic_order": "none"}, "notes_on_the_results": {"notes": ["By Löwdin's projections, Sn1's valence shell holds 1.43 s and 2.79 p electrons, of which the p orbital along the axis of Vzz holds 0.82 electrons, and the two across it 0.98 each on average; Sn2's valence shell holds 1.48 s and 2.74 p electrons, of which the p orbital along the axis of Vzz holds 1.05 electrons, and the two across it 0.85 each on average; Sn3's valence shell holds 1.51 s and 2.72 p electrons, of which the p orbital along the axis of Vzz holds 1.04 electrons, and the two across it 0.84 each on average. These counts move charge from anions to cations, so they compare only between sites with like neighbours, and to about 0.03 electron. In our tests such counts followed large changes of a gradient, but not always those of about 10%. In a few test crystals an s electron was worth about +3.6 mm/s of shift, and a p electron −0.4."]}, "run_times": {"this_property": ["r²SCAN single point with electric field gradients (11 atoms, 10×10×10 k-mesh): 29 s on 16 vCPUs (AMD EPYC).", "r²SCAN single point with electric field gradients (11 atoms, 432 k-points): 96 s on 4 vCPUs (Intel Xeon).", "r²SCAN single point (11 atoms, 432 k-points): 3.5 min on 4 vCPUs (Intel Xeon).", "Together these used 28 vCPU-minutes."]}}